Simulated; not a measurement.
{"formula": "V6O7F5", "space_group": "C2", "property": "orbital make-up of the electronic states", "method": {"name": "r²SCAN+U (U = 1 eV on V), with Löwdin's projections of the states", "program": "our DFT code", "known_error": "In our tests on eleven compounds of Cr to Ni, VASP's U, which acts on other orbitals than our DFT code's, gave the d states 1 to 9 points more of the valence edge, in one made the lowest empty state another band's, and moved the d states' centre up by up to 0.4 eV and the anion's p down by up to 0.6 in the five where those were compared, while another choice of orbitals often changes a share by 10 to 60% of itself."}, "notes": ["Our DFT code projects the states on free atoms' orbitals, made orthogonal by Löwdin's method, and our own script averages over energy, so counts and shares are approximate.", "A shell's centre is the mean energy of the middle 80% of its filled states, over all its element's atoms, and its marks are the means around their 10% and 90% points. Its count includes its share of the bonds, so a formally empty shell has one too.", "What a shell has below the lowest energy that is counted, as in the 2s bands of N, O and F, is left out, so its count can be short.", "Energies are from the Fermi level, and states are counted down to −12 eV. A shell may have gaps between its marks, so its centre is a mean and needn't be a level. Weight in a distant band can pull a mark far out, and the centre too.", "The U lowers the filled states of the shell that it acts on and raises the empty ones, so these figures depend on its size.", "Densities of states are of both spins, and are converged to about 5%, except beside narrow peaks and in dips. Those at the Fermi level are averaged over about 0.1 eV, so beside a steep edge they take in its tail.", "The rest of the states lies in shells that aren't named, such as most elements' outer s, or in no orbital, as between the atoms. Most metals' empty p shells aren't projected on, so their neighbours' counts and shares take in part of that weight.", "The remaining notes are on the crystal's structure and ground state.", "r²SCAN+U can choose the wrong magnetic order, or give one to a crystal that really has none."], "caution": "The crystal's structure or ground state is in some doubt; see the notes after the results.", "structure": {"cell": {"a": 6.65, "b": 6.371, "c": 9.13, "beta": 90.22}, "sites": [["V", "2a", 0, 0, 0], ["V", "2b", 0, 0.5324, 0.5], ["V", "4c", 0.0079, 0.0305, 0.3256], ["V", "4c", 0.0283, 0.5322, 0.8244], ["O", "2a", 0, 0.7095, 0], ["O", "4c", 0.0067, 0.3341, 0.6608], ["O", "4c", 0.007, 0.7306, 0.6595], ["O", "4c", 0.1874, 0.029, 0.166], ["F", "2a", 0, 0.3206, 0], ["F", "4c", 0.1956, 0.0329, 0.5022], ["F", "4c", 0.2083, 0.0219, 0.8344]], "relaxed_in": "r²SCAN+U (U = 1 eV on V)", "starting_structure": "a calculated one from the Materials Project"}, "values": {"filled_shells": {"V 3d": {"electrons_per_atom": 3.0, "centre_eV": -2.78, "lower_mark_eV": -6.8, "upper_mark_eV": -0.4}, "O 2p": {"electrons_per_atom": 5.0, "centre_eV": -4.32, "lower_mark_eV": -6.2, "upper_mark_eV": -2.7}, "F 2p": {"electrons_per_atom": 5.6, "centre_eV": -6.73, "lower_mark_eV": -7.8, "upper_mark_eV": -4.8}}, "states_at_the_fermi_level_per_eV_per_atom": 0.21, "mean_states_per_eV_per_atom_in_ranges_from_the_fermi_level": {"−1.5 to 0 eV": 0.41, "−0.3 to 0 eV": 0.27, "0 to 0.3 eV": 0.19, "0 to 1.5 eV": 0.16}, "shares_at_the_fermi_level_percent": {"V 3d": 73, "O 2p": 23, "F 2p": 2, "the rest": 2}, "states_at_the_fermi_level_per_eV_per_atom_of_its_element": {"V 3d": 0.46, "O 2p": 0.12, "F 2p": 0.014}}, "ground_state": {"method": "r²SCAN+U", "program": "our DFT code", "energy_above_hull_meV_per_atom": 29, "magnetic_order": "ferromagnetic"}, "notes_on_the_results": {"notes": ["Within 1.5 eV of the Fermi level the density of states, per eV and atom and averaged over about 0.1 eV, is highest (0.84) at −0.70 eV. It stays above half of that from −1.08 to −0.43 eV. Unaveraged, it is under 0.002, as in a gap or a very light band, from about +0.29 to +0.69 eV.", "The remaining notes are on the crystal's structure and ground state.", "The electrons with a U may settle in several states, and this is the lowest that a search found in this cell.", "The crystal comes out as a metal with its U, which suits insulators: a U favours moments, and an order of charges or orbitals that would open a gap can be missed."]}, "run_times": {"this_property": ["Our DFT code, r²SCAN+U single point with density of states (18 atoms, 256 k-points, 1,568-point k-mesh for the density of states, spin-polarised): 3.8 min on 16 vCPUs (AMD EPYC)."]}}